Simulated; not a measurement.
{"material": "amorphous Hf₂Si₂O₅N₂", "defect": "N vacancy", "method": "These results are calculated by density functional theory, in the hybrid HSE06 unless a key names another functional. The film is modelled by 6 periodic cells, with no surface, which were chosen from 12 for a low energy, a wide gap and few dangling bonds. First the learned potential PET-MAD-S 1.6 quenched them from the melt at about 70 K/ps, with springs to keep hot anions from pairing. r²SCAN then aged each by keeping whichever of over 100 local disturbances lowered it, and r²SCAN+rVV10 relaxed it to zero stress. Plain r²SCAN then relaxed its atoms once more. Each site is a random N atom of a cell. The film only relaxes about the defect, and isn't melted or annealed with it. The search can move the defect by a bond or more, and to another place at each charge. Our plane-wave PAW DFT code relaxed each charge at fixed volume and spin, first in r²SCAN (500 eV) from distorted starts and from the neighbouring charges' structures, and then in HSE06 (450 eV) from the best of those, at Γ. Spin–orbit coupling and zero-point motion are left out. Charged cells have Kumagai and Oba's correction, and vertical levels that of Gake et al., both in our own code, with the film's dielectric constants from perturbation theory in r²SCAN, at Γ in one to three of its cells. A carrier that is trapped away from the defect gets a point charge of its own, even in a neutral cell. Where such a neutral has one pair and no spin, the defect's point charge is shifted by the dipole of the ions' moves. With a distant carrier the correction is rough, and can be off by more than the error stated below.", "known_error": "In our tests, mostly on vacancies, H and main-group guests in oxides and nitrides, a site's thermodynamic level in HSE06 moved by 0.05 eV in VASP at the same structures (root mean square), by 0.2 in a cell four times as large, and by 0.2 with 60% more starts, which moved a mean of six sites by 0.1. Most hardly moved, and a few by 1 eV or more. Those starts moved HSE06's vertical levels by 0.4 eV, and formation energies in both HSE06 and r²SCAN by 0.2, apart from two sites in Si₃N₄. Where we compared them, HSE06's gaps of such cells lay from about 1.5 eV under measured ones (SiO₂ and AlN) to about 1 over (Nb₂O₅), so whether a level near an edge is in a real film's gap isn't settled.", "check_against_measurements": "We found no measured level of an identified defect in an amorphous nitride. In HSE06, eleven vertical levels in amorphous oxides were 0.9 eV from measured absorption, photoemission and detrapping energies (root mean square), which misses our bar of 0.6, though an absorption also has the attraction that these leave out. The error in a change was 1.2 eV, against 2.1 for predicting none. HSE06's thermodynamic levels in two silicate glasses failed against redox potentials in melts: under 80% of pairs were in order, and changes were worse than predicting none. A melt compensates each charge and these cells don't, and the errors follow the defect's charge, by about 1 eV for each unit.", "definitions": "A level is the Fermi level at which two relaxed charges are equal in energy, whatever barrier lies between them. A vertical level keeps the atoms of its first charge, and has no attraction between electron and hole. Each method's edges are its own highest filled and lowest empty levels of the same cell with nothing added. They can be tail states, and they and the film's own traps can lie on the miscoordinated atoms that a fast quench leaves. U is the level at which a charge gains an electron less that at which it loses one. It is given only at sites where every carrier is on or beside the defect, so its mean needn't be the difference of the mean levels. A carrier counts as spread if under about half of it lies in a sphere of 15 atoms' volume. So small a cell can't hold a shallow, hydrogen-like state. A state with no unpaired electron is spin-restricted. Some vertical levels' final states were also tried with two unpaired electrons, of parallel or opposed spins, and the lowest that is on or beside the defect counts. Each method has its own state of each charge, which is the lowest that it found before any correction, except that one with a spread carrier has to be 0.7 eV lower to count, and one with a carrier trapped elsewhere 0.5 eV. Charges that weren't tried can be lower, as the film itself can trap further carriers. A bond is any contact within 0.45 Å of the covalent radii's sum that no third atom bridges at over 80°. But two cations, or two anions, that have two N or O neighbours in common count as bonded only if they share a filled orbital near the gap. Formation energies have the Fermi level at the method's own valence edge, and exchange atoms with N₂ molecules. They leave out what the glass itself gained, where undoing the defect shows a gain. That as first relaxed is of the vacancy where it was made, with no search. An atom's spin or share is that in its Voronoi cell. Where a state lists contacts between the film's cations, two that have an N or O neighbour in common appear only if they share a filled orbital near the gap. A real bond can be missing from that list.", "charges_tried": ["+3", "+2", "+1", "0", "−1"], "site": "1 of 6", "place_angstrom": [7.0, 2.75, 9.11], "bonds_of_the_N_that_was_there_in_r2scan": "Si at 1.71, Si at 1.74, Hf at 2.40, Hf at 2.47 Å", "the_host_cells_atoms_by_number_of_bonds_in_r2scan": {"Hf": {"5": 2, "6": 12, "7": 4, "8": 2}, "N": {"3": 13, "4": 7}, "O": {"2": 14, "3": 32, "4": 4}, "Si": {"4": 19, "5": 1}}, "structure_before_relaxing_made_from_the_r2scan_host": {"lattice_angstrom": [[10.863, -0.011, -0.057], [-0.015, 11.334, -0.1], [-0.055, -0.101, 10.907]], "positions_angstrom": {"Hf1": [5.56, 5.99, 1.09], "Hf2": [10.49, 3.2, 0.88], "Hf3": [9.52, 10.22, 4.13], "Hf4": [1.74, 9.05, 3.22], "Hf5": [0.62, 1.36, 3.34], "Hf6": [0.44, 8.53, 8.6], "Hf7": [5.23, 2.88, 7.37], "Hf8": [8.93, 10.75, 7.78], "Hf9": [5.59, 2.89, 0.11], "Hf10": [8.07, 7.49, 9.51], "Hf11": [2.62, 6.98, -0.05], "Hf12": [9.38, 11.02, 0.49], "Hf13": [0.85, 6.94, 5.87], "Hf14": [4.26, 0.03, 8.98], "Hf15": [10.67, 5.39, 9.51], "Hf16": [6.47, 11.1, 5.69], "Hf17": [3.27, 2.99, 2.27], "Hf18": [4.59, 8.29, 8.82], "Hf19": [2.56, 3.46, 9.36], "Hf20": [7.2, 9.18, 2.26], "N21": [5.1, 4.14, 2.03], "N22": [2.23, 5.58, 9.17], "N23": [4.67, 9.85, 10.13], "N24": [9.68, 6.85, 2.06], "N25": [2.04, 5.26, 6.29], "N26": [10.22, 7.36, 10.27], "N27": [6.91, 11.38, 7.78], "N28": [9.02, 3.53, 5.25], "N29": [5.99, 0.71, 10.44], "N30": [1.25, 2.93, 7.61], "N31": [9.37, 4.76, 0.18], "N32": [6.93, 4.03, 6.92], "N33": [4.03, 9.88, 7.51], "N34": [10.29, 5.86, 4.64], "N35": [5.71, 10.43, 1.79], "N36": [9.92, 0.91, 4.51], "N37": [3.99, 7.01, 7.16], "N38": [10.77, 8.49, 4.27], "N39": [1.44, 8.73, 6.78], "O40": [5.97, 8.06, 5.44], "O41": [4.52, 6.98, 10.51], "O42": [7.49, 5.12, 2.25], "O43": [2.63, 1.54, 3.88], "O44": [8.59, 0.45, 9.8], "O45": [7.48, 9.78, 0.13], "O46": [3.98, 4.35, 7.9], "O47": [4.36, 6.35, 4.48], "O48": [6.58, 3.48, 4.19], "O49": [6.21, 7.43, 2.85], "O50": [7.31, 10.29, 3.91], "O51": [8.21, 5.63, 8.79], "O52": [10.8, 1.52, 9.41], "O53": [7.52, 6.92, 0.5], "O54": [7.28, 5.79, 4.95], "O55": [7.12, 2.6, 1.53], "O56": [4.32, 2.18, 9.01], "O57": [5.87, 4.69, 10.51], "O58": [2.36, 0.46, 9.53], "O59": [0.76, 3.68, 10.27], "O60": [2.21, 8.35, 9.6], "O61": [2.5, 11.21, 5.72], "O62": [3.27, 2.7, 5.91], "O63": [0.99, 5.91, 0.66], "O64": [4.84, 1.06, 6.47], "O65": [6.5, 8.06, 8.6], "O66": [8.31, 7.91, 4.08], "O67": [3.19, 10.23, 2.58], "O68": [10.83, 6.69, 7.71], "O69": [9.93, 1.3, 1.49], "O70": [3.46, 3.32, 0.24], "O71": [1.38, 2.49, 1.76], "O72": [0.21, 10.65, 8.16], "O73": [9.12, 9.87, 2.11], "O74": [4.37, 1.33, 1.89], "O75": [9.16, 8.94, 8.51], "O76": [7.44, 1.4, 5.53], "O77": [3.6, 6.52, 1.88], "O78": [3.47, 8.83, 5.09], "O79": [0.75, 3.29, 4.92], "O80": [4.76, 11.59, 4.2], "O81": [8.56, 10.22, 5.97], "O82": [10.22, 3.71, 2.81], "O83": [2.68, 4.52, 3.42], "O84": [9.56, 3.7, 8.35], "O85": [0.22, 10.55, 10.66], "O86": [1.2, 8.28, 1.44], "O87": [1.98, 7.05, 3.89], "O88": [0.59, 10.74, 3.11], "O89": [9.6, 1.49, 7.09], "Si90": [9.81, 7.2, 3.74], "Si91": [3.15, 6.04, 3.4], "Si92": [1.84, 3.57, 6.14], "Si93": [4.4, 7.53, 5.61], "Si94": [0.8, 0.15, 9.53], "Si95": [2.78, 9.71, 6.39], "Si96": [9.0, 1.84, 5.51], "Si97": [4.45, 11.24, 2.57], "Si98": [10.89, 7.21, 0.93], "Si99": [6.84, 7.2, 4.36], "Si100": [6.62, 3.7, 2.58], "Si101": [10.59, 2.44, 8.05], "Si102": [8.58, 5.79, 1.21], "Si103": [3.05, 5.69, 7.61], "Si104": [5.96, 10.59, 0.13], "Si105": [7.14, 1.05, 9.25], "Si106": [7.87, 4.06, 8.36], "Si107": [10.3, 4.21, 4.35], "Si108": [3.53, 1.07, 5.26], "Si109": [7.45, 4.24, 5.35]}}, "gap_in_hse06_ev": 4.63, "gap_in_r2scan_ev": 3.72, "levels": [{"charges": "+3/+2", "above_valence_edge_in_hse06_ev": 2.51, "below_conduction_edge_in_hse06_ev": 2.12, "above_valence_edge_in_r2scan_ev": 1.88}, {"charges": "+2/+1", "above_valence_edge_in_hse06_ev": 2.09, "below_conduction_edge_in_hse06_ev": 2.54, "above_valence_edge_in_r2scan_ev": 1.37}, {"charges": "+1/0", "above_valence_edge_in_hse06_ev": 3.09, "below_conduction_edge_in_hse06_ev": 1.55, "above_valence_edge_in_r2scan_ev": 2.65}, {"charges": "0/−1", "above_valence_edge_in_hse06_ev": 3.63, "below_conduction_edge_in_hse06_ev": 1.0, "above_valence_edge_in_r2scan_ev": 2.8}, {"charges": "+3/+1", "above_valence_edge_in_hse06_ev": 2.3, "below_conduction_edge_in_hse06_ev": 2.33, "above_valence_edge_in_r2scan_ev": 1.63}], "vertical_levels": [{"from_charge": "+3", "to_charge": "+2", "above_valence_edge_in_hse06_ev": 3.57, "below_conduction_edge_in_hse06_ev": 1.07}, {"from_charge": "+2", "to_charge": "+3", "above_valence_edge_in_hse06_ev": 1.19, "below_conduction_edge_in_hse06_ev": 3.45}, {"from_charge": "+2", "to_charge": "+1", "above_valence_edge_in_hse06_ev": 3.82, "below_conduction_edge_in_hse06_ev": 0.81}, {"from_charge": "0", "to_charge": "+1", "above_valence_edge_in_hse06_ev": 1.88, "below_conduction_edge_in_hse06_ev": 2.76}, {"from_charge": "0", "to_charge": "−1", "above_valence_edge_in_hse06_ev": 4.18, "below_conduction_edge_in_hse06_ev": 0.46}], "u_by_charge_in_hse06_ev": {"+2": -0.42, "+1": 0.99, "0": 0.55}, "neutral_formation_energy_as_first_relaxed_in_hse06_ev": 4.27, "neutral_formation_energy_as_first_relaxed_in_r2scan_ev": 4.35, "gained_by_the_glass_itself_in_hse06_ev": 0.38, "gained_by_the_glass_itself_in_r2scan_ev": 0.35, "states_in_hse06": [{"charge": "+3", "unpaired_electrons": 0, "lowest_of_the_charges_tried_at_fermi_levels": "below 2.30 eV", "correction_included_in_hse06_ev": 0.97, "N_or_O_atoms_that_moved_over_1.2_angstrom_and_may_have_moved_the_defect": 1, "unpaired_electrons_tried_in_either_method": [0], "starts": {"HSE06": 1, "r²SCAN": 10}, "largest_force_ev_per_angstrom": 0.017, "relaxed_positions_of_atoms_that_moved_over_0.15_angstrom": {"Hf1": [5.53, 6.22, 1.36], "Hf7": [5.05, 2.86, 7.17], "Hf9": [5.46, 2.51, 0.38], "N21": [5.19, 4.25, 1.8], "N27": [6.9, 11.54, 7.79], "N32": [6.9, 3.83, 6.99], "O41": [4.6, 6.73, 10.54], "O48": [6.45, 3.58, 4.2], "O53": [7.43, 6.77, 0.46], "O54": [7.24, 5.8, 5.13], "O56": [4.57, 2.2, 8.97], "O57": [7.3, 2.78, 9.36], "O58": [2.44, 0.56, 9.39], "O77": [3.61, 6.67, 1.99]}}, {"charge": "+2", "unpaired_electrons": 1, "carriers": "on or beside the defect", "correction_included_in_hse06_ev": 0.39, "N_or_O_atoms_that_moved_over_1.2_angstrom_and_may_have_moved_the_defect": 1, "atoms_with_most_spin": [{"atom": "Hf9", "spin": 0.37, "from_where_the_vacancy_was_made_angstrom": 2.6, "bonds": "O at 2.06, O at 2.11, N at 2.11, N at 2.29, O at 2.33, O at 2.51, O at 2.58 Å"}, {"atom": "Hf1", "spin": 0.25, "from_where_the_vacancy_was_made_angstrom": 4.7, "bonds": "O at 2.05, N at 2.08, O at 2.10, O at 2.19, O at 2.20, O at 2.45 Å"}], "other_minima": [{"uncorrected_energy_over_this_in_hse06_ev": 0.38, "unpaired_electrons": 1}], "unpaired_electrons_tried_in_either_method": [1], "starts": {"HSE06": 2, "r²SCAN": 23}, "largest_force_ev_per_angstrom": 0.031, "relaxed_positions_of_atoms_that_moved_over_0.15_angstrom": {"Hf1": [5.55, 6.08, 1.25], "Hf7": [5.05, 2.89, 7.15], "Hf9": [5.55, 2.72, 0.3], "N27": [6.91, 11.54, 7.8], "N32": [6.93, 3.84, 7.02], "O41": [4.58, 6.78, 10.5], "O54": [7.25, 5.79, 5.12], "O56": [4.54, 2.22, 8.92], "O57": [7.31, 2.77, 9.38], "O58": [2.44, 0.55, 9.41]}}, {"charge": "+1", "unpaired_electrons": 0, "carriers": "on or beside the defect", "lowest_of_the_charges_tried_at_fermi_levels": "above 2.30 eV and below 3.09 eV", "correction_included_in_hse06_ev": 0.01, "N_or_O_atoms_that_moved_over_1.2_angstrom_and_may_have_moved_the_defect": 1, "shortest_new_or_shortened_unbridged_contacts_between_the_films_cations": ["Hf2–Si105 at 2.89 Å"], "unpaired_electrons_tried_in_either_method": [0, 2], "starts": {"HSE06": 2, "r²SCAN": 47}, "largest_force_ev_per_angstrom": 0.018, "relaxed_positions_of_atoms_that_moved_over_0.15_angstrom": {"Hf1": [5.56, 6.2, 1.29], "Hf2": [10.39, 3.1, 0.77], "Hf5": [0.59, 1.59, 3.37], "Hf7": [5.06, 2.9, 7.17], "Hf8": [8.83, 10.81, 7.93], "Hf9": [5.76, 2.69, 0.09], "Hf10": [8.01, 7.74, 9.61], "Hf11": [2.67, 6.77, -0.17], "Hf12": [10.6, 10.61, 0.99], "Hf14": [4.99, 0.01, 8.58], "Hf15": [10.54, 5.44, 9.44], "Hf17": [3.29, 2.98, 2.11], "Hf19": [2.39, 3.26, 9.33], "N21": [5.28, 4.22, 1.74], "N23": [4.86, 10.02, 9.99], "N24": [9.6, 6.99, 2.04], "N27": [6.84, 11.08, 7.72], "N29": [6.68, 0.67, 10.73], "N30": [0.97, 3.09, 7.54], "N31": [9.48, 4.85, 0.25], "N32": [6.86, 3.95, 7.09], "O41": [4.63, 6.72, 10.49], "O42": [7.68, 5.09, 2.44], "O44": [9.15, -0.32, 10.49], "O45": [7.32, 9.29, 0.15], "O46": [3.78, 4.2, 7.95], "O48": [6.43, 3.63, 4.25], "O51": [8.33, 5.84, 8.79], "O53": [7.44, 6.67, 0.47], "O54": [7.25, 5.82, 5.19], "O55": [7.18, 2.55, 1.72], "O56": [4.96, 2.09, 8.92], "O57": [6.83, 3.78, 9.8], "O58": [2.38, 1.15, 9.07], "O60": [2.35, 8.24, 9.62], "O61": [2.49, 11.13, 5.57], "O63": [1.16, 6.17, 0.98], "O65": [6.41, 7.94, 8.61], "O69": [10.28, 1.14, 1.62], "O70": [3.65, 3.25, 0.04], "O71": [1.42, 2.62, 1.67], "O77": [3.67, 6.66, 1.94], "O81": [8.68, 10.34, 6.04], "O82": [10.17, 3.51, 2.82], "O83": [2.86, 4.52, 3.29], "O84": [9.33, 3.7, 8.5], "O85": [1.08, 10.79, 10.57], "O86": [0.83, 8.7, 1.54], "O89": [9.41, 1.52, 7.13], "Si94": [1.01, 0.35, 9.34], "Si101": [10.38, 2.5, 8.04], "Si104": [6.14, 10.51, 0.13], "Si105": [8.33, 1.09, 10.86], "Si106": [7.73, 4.33, 8.56]}}, {"charge": "0", "unpaired_electrons": 1, "carriers": "on or beside the defect", "lowest_of_the_charges_tried_at_fermi_levels": "above 3.09 eV and below 3.63 eV", "formation_energy_in_hse06_ev": 3.83, "formation_energy_in_r2scan_ev": 4.02, "shortest_new_or_shortened_unbridged_contacts_between_the_films_cations": ["Hf9–Si106 at 3.05 Å"], "atoms_with_most_spin": [{"atom": "Hf7", "spin": 0.34, "from_where_the_vacancy_was_made_angstrom": 2.2, "bonds": "O at 2.01, N at 2.03, O at 2.07, O at 2.10 Å"}, {"atom": "Hf9", "spin": 0.27, "from_where_the_vacancy_was_made_angstrom": 1.7, "bonds": "O at 2.16, O at 2.17, N at 2.17, O at 2.20, N at 2.26, Si at 3.05 Å"}], "other_minima": [{"uncorrected_energy_over_this_in_hse06_ev": 0.09, "unpaired_electrons": 1, "carriers": "some trapped elsewhere in the film"}, {"uncorrected_energy_over_this_in_hse06_ev": 0.82, "unpaired_electrons": 1}], "unpaired_electrons_tried_in_either_method": [1], "starts": {"HSE06": 5, "r²SCAN": 35}, "largest_force_ev_per_angstrom": 0.043, "relaxed_positions_of_atoms_that_moved_over_0.15_angstrom": {"Hf1": [5.72, 6.16, 1.24], "Hf2": [9.96, 2.96, 0.69], "Hf5": [0.28, 1.61, 3.26], "Hf6": [0.71, 8.19, 8.64], "Hf7": [5.45, 2.81, 7.61], "Hf8": [9.63, 10.73, 7.93], "Hf9": [6.46, 2.79, -0.25], "Hf10": [8.07, 7.78, 9.49], "Hf11": [2.82, 6.23, -0.12], "Hf12": [10.33, 10.59, 1.03], "Hf14": [4.4, 0.14, 9.1], "Hf15": [10.45, 5.3, 9.28], "Hf16": [6.87, 11.05, 6.3], "Hf17": [2.99, 3.07, 1.92], "Hf18": [4.43, 8.31, 9.02], "Hf19": [2.51, 3.28, 9.24], "Hf20": [7.03, 9.37, 2.57], "N21": [5.54, 4.09, 1.34], "N22": [2.04, 5.36, 8.99], "N23": [4.5, 9.93, 10.31], "N24": [9.66, 6.99, 1.97], "N25": [2.1, 5.18, 6.12], "N26": [10.35, 7.25, 10.2], "N27": [7.69, 11.22, 8.2], "N29": [6.32, 0.52, 10.57], "N33": [3.83, 9.91, 7.76], "N34": [10.28, 5.85, 4.47], "N35": [5.63, 10.68, 2.01], "N37": [4.0, 6.89, 7.31], "O40": [6.05, 7.92, 5.62], "O41": [4.74, 6.6, 10.47], "O42": [7.63, 5.26, 2.3], "O43": [2.24, 1.51, 3.68], "O44": [9.07, -0.62, 10.4], "O45": [7.03, 9.31, 0.42], "O46": [3.86, 4.11, 7.83], "O48": [6.58, 3.52, 4.0], "O50": [7.26, 10.32, 4.34], "O51": [8.32, 5.9, 8.68], "O52": [10.74, 1.06, 9.12], "O53": [7.52, 6.74, 0.31], "O55": [7.73, 2.76, 1.52], "O56": [4.62, 2.4, 9.49], "O57": [8.43, 1.95, 10.17], "O58": [2.51, 1.01, 9.35], "O59": [0.31, 3.31, 9.87], "O60": [2.43, 7.88, 9.76], "O61": [2.41, 11.09, 5.67], "O62": [3.05, 2.44, 5.86], "O63": [1.27, 6.25, 1.09], "O64": [5.29, 0.83, 7.28], "O65": [6.41, 8.21, 8.67], "O67": [3.12, 10.29, 2.74], "O68": [10.87, 6.52, 7.55], "O69": [9.91, 1.09, 1.62], "O70": [2.97, 4.11, 0.19], "O71": [1.11, 2.66, 1.53], "O72": [0.79, 10.23, 8.76], "O73": [8.92, 9.88, 2.31], "O74": [4.04, 1.39, 1.78], "O75": [9.46, 8.78, 8.35], "O76": [7.44, 1.49, 5.88], "O77": [3.84, 6.5, 1.96], "O78": [3.66, 8.8, 5.29], "O80": [4.49, 11.95, 4.23], "O81": [8.9, 10.27, 6.17], "O82": [10.03, 3.51, 2.8], "O83": [2.94, 4.49, 3.3], "O84": [9.34, 3.75, 8.28], "O85": [1.1, 11.17, 11.16], "O86": [0.7, 8.78, 1.44], "O88": [0.41, 10.8, 3.04], "O89": [9.74, 1.57, 7.11], "Si93": [4.47, 7.45, 5.78], "Si94": [1.17, 0.2, 9.73], "Si96": [9.01, 1.89, 5.67], "Si97": [4.28, 11.43, 2.64], "Si100": [6.85, 3.77, 2.41], "Si101": [10.56, 2.53, 8.26], "Si103": [3.01, 5.54, 7.53], "Si104": [5.85, 10.48, 0.34], "Si105": [7.87, 0.42, 9.88], "Si106": [7.7, 4.34, 8.44], "Si108": [3.07, 1.05, 4.99]}}, {"charge": "−1", "unpaired_electrons": 0, "carriers": "on or beside the defect", "lowest_of_the_charges_tried_at_fermi_levels": "above 3.63 eV", "correction_included_in_hse06_ev": 0.24, "N_or_O_atoms_that_moved_over_1.2_angstrom_and_may_have_moved_the_defect": 1, "shortest_new_or_shortened_unbridged_contacts_between_the_films_cations": ["Hf8–Si105 at 2.64 Å", "Hf2–Si105 at 2.97 Å"], "unpaired_electrons_tried_in_either_method": [0], "starts": {"HSE06": 1, "r²SCAN": 42}, "largest_force_ev_per_angstrom": 0.021, "relaxed_positions_of_atoms_that_moved_over_0.15_angstrom": {"Hf1": [5.56, 6.22, 1.29], "Hf2": [10.33, 3.04, 0.71], "Hf5": [0.6, 1.59, 3.35], "Hf7": [5.08, 2.9, 7.15], "Hf8": [8.78, 10.92, 8.04], "Hf9": [5.84, 2.63, 0.13], "Hf10": [8.02, 7.76, 9.58], "Hf11": [2.66, 6.78, -0.18], "Hf12": [10.56, 10.67, 0.94], "Hf14": [5.0, 0.03, 8.64], "Hf15": [10.54, 5.43, 9.43], "Hf17": [3.29, 2.99, 2.08], "Hf19": [2.4, 3.26, 9.34], "N21": [5.26, 4.27, 1.78], "N23": [4.86, 9.99, 10.03], "N24": [9.59, 7.0, 2.02], "N27": [6.77, 10.93, 7.69], "N29": [6.63, 0.67, 10.61], "N30": [1.02, 3.09, 7.55], "N31": [9.48, 4.84, 0.25], "N32": [6.89, 3.97, 7.1], "O41": [4.61, 6.72, 10.48], "O42": [7.69, 5.1, 2.46], "O44": [9.23, -0.4, 10.44], "O45": [7.34, 9.29, 0.14], "O46": [3.79, 4.2, 7.95], "O48": [6.42, 3.65, 4.28], "O51": [8.35, 5.83, 8.8], "O53": [7.44, 6.67, 0.46], "O54": [7.26, 5.83, 5.19], "O55": [7.14, 2.56, 1.78], "O56": [5.03, 2.11, 8.88], "O57": [6.88, 3.77, 9.82], "O58": [2.52, 1.13, 9.07], "O60": [2.32, 8.25, 9.61], "O61": [2.5, 11.14, 5.56], "O63": [1.17, 6.21, 1.0], "O65": [6.4, 7.9, 8.62], "O69": [10.3, 1.15, 1.65], "O70": [3.7, 3.24, 0.03], "O71": [1.44, 2.61, 1.64], "O72": [0.42, 10.63, 8.29], "O74": [4.46, 1.32, 1.75], "O77": [3.67, 6.7, 1.94], "O81": [8.69, 10.48, 6.03], "O82": [10.18, 3.5, 2.8], "O83": [2.84, 4.54, 3.26], "O84": [9.39, 3.7, 8.48], "O85": [1.2, 10.93, 10.72], "O86": [0.81, 8.73, 1.52], "Si94": [1.15, 0.34, 9.41], "Si101": [10.44, 2.48, 8.06], "Si104": [6.17, 10.53, 0.12], "Si105": [8.38, 1.14, 10.22], "Si106": [7.77, 4.3, 8.58]}}]}